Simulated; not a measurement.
{"formula": "Ba4AgSn", "space_group": "C2/c", "property": "orbital make-up of the electronic states", "method": {"name": "r²SCAN, with Löwdin's projections of the states", "program": "our DFT code", "known_error": "In our tests on 61 crystals, our DFT code and VASP agreed within 0.05 eV on a centre and 1 point on a share nine times in ten, but another choice of orbitals often changes a share by 10 to 60% of itself, and typically moves a centre by 0.1 eV, or by 0.3 for an early metal's d and 0.7 for a metal's p."}, "notes": ["Our DFT code projects the states on free atoms' orbitals, made orthogonal by Löwdin's method, and our own script averages over energy, so counts and shares are approximate.", "The values leave out spin–orbit coupling.", "The remaining notes are on the crystal's structure and ground state.", "r²SCAN can give a metal moments that are too large, or that the real one lacks, and can choose the wrong order."], "caution": "Some of these results are doubtful; see the notes after them.", "structure": {"cell": {"a": 10.967, "b": 15.88, "c": 8.027, "beta": 126.5}, "sites": [["Ba", "8f", 0.1261, 0.1864, 0.0967], ["Ba", "8f", 0.2032, 0.4467, 0.2724], ["Ag", "4e", 0, 0.999, 0.25], ["Sn", "4e", 0, 0.6322, 0.25]], "relaxed_in": "r²SCAN", "starting_structure": "a calculated one from the Alexandria database"}, "values": {"filled_shells": null, "shares_at_the_fermi_level_percent": null}, "ground_state": {"method": "r²SCAN", "program": "our DFT code", "energy_above_hull_meV_per_atom": 75, "magnetic_order": "ferromagnetic"}, "notes_on_the_results": {"notes": ["A run for this analysis departs from the ground state's: a moment differs by 0.25 μB. So one of the two isn't converged, or they are in different states. For that reason its figures, which follow, don't count as the crystal's values. Filled states per atom, of the shells that this analysis covers, with their centre, and in brackets their mean energies around the 10% and the 90% mark: Ba 5p, 6.0 electrons at −14.62 eV (−14.85 to −14.43); Ag 4d, 9.9 electrons at −4.98 eV (−5.09 to −4.84); Sn 5s, 1.8 electrons at −6.67 eV (−6.78 to −5.76); Sn 5p, 4.3 electrons at −1.28 eV (−2.11 to −0.56). Energies are from the Fermi level, and states are counted down to −12 eV, or −17 for Ba 5p, Sn 5s and Sn 5p. A shell may have gaps between its marks, and a little weight in a distant band can pull either one far out.", "A run for this analysis departs from the ground state's: a moment differs by 0.25 μB. So one of the two isn't converged, or they are in different states. For that reason its figures, which follow, don't count as the crystal's values. States at the Fermi level, per eV and per atom of each element: Ba 5d 0.836, Ag 4d 0.020, Sn 5s 0.019 and Sn 5p 0.314. So the states there are 73% Ba 5d, 7% Sn 5p and 19% in other orbitals. The d shell of Ba is wide enough to take in part of its neighbours' states, so its share can be too high. All the states, of both spins, per eV and atom: 0.764 at the Fermi level. Below it they average 0.819 over 0.3 eV and 0.723 over 1.5 eV, and above it 1.069 and 1.321. Within 1.5 eV of the Fermi level, and averaged over about 0.1 eV, that density is highest (1.85) at +0.75 eV. It is lowest (0.084) at −0.80 eV."]}, "run_times": {"this_property": ["Our DFT code, r²SCAN single point with density of states, 8 runs (12 atoms, 10×10×10 k-mesh for the density of states, spin-polarised): from 4.9 min (5×5×5 k-mesh) to 19 min (8×8×8 k-mesh) on 16 vCPUs, summing to 85 min.", "Of these, the runs added for the analysis of the shells (methods run: r²SCAN) used 9.6 vCPU-hours.", "Of these, the runs added for the analysis of the Fermi level (methods run: r²SCAN) used 13 vCPU-hours.", "A calculation may also rest on runs that weren't added for it."]}}